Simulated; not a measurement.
{"material": "amorphous SiO₂/largely crystalline HfO₂ with an oxide layer of 75% Zr and 25% Lu", "family": "dipole layers between amorphous silica and largely crystalline hafnia", "design": {"dopant": "Zr", "codopant": "Lu", "share": 25}, "added_cations_1e14_per_cm2": {"Lu": 1.81, "Zr": 5.44}, "method": "Learned potentials made this structure. NEP89 quenched the two films, and PET-MAD relaxed them, and then, with every mass set to 25 u, melted the middle of the stack at 5000 K, held it at 3200 K for 4.5 ps, cooled it to 1400 K in 9 ps and then to 100 K, and relaxed it. r²SCAN at 500 eV (PAW, Γ point, dipole correction) then relaxed it for up to 12 steps, towards 0.12 eV/Å. Atoms tagged 0 stayed where the potentials put them, and those tagged 2 moved as one body. The undoped stacks' and crystalline oxides' values were calculated beforehand in the DFT code, with the same PAW files. A threshold shift is the vacuum step of a blank, which is the same stack with a layer of HfO₂, less this stack's.", "check_against_measurements": "This method missed its check: for six elements, differences between mean shifts were 0.32 V off, where 0.25 was allowed and predicting no change gives 0.44. That supports a large change's direction, and not its size. The other quantities are unchecked. No measured shift was compared for Lu. No measured shift was compared for Zr.", "limits": "There is no silicon channel, gate metal or fixed charge, and the layer was put at the interface by hand. The potentials have no explicit long-range electrostatics. PET-MAD's energies favour large dipoles more than r²SCAN's do, so it probably exaggerates differences between layers. The slab's free faces can set its gap. The melt's height is fixed by an assumed volume for each oxide, which the added thickness mostly repeats.", "note": "This is one small glass. Its step scatters from glass to glass by 0.6 to 1.2 V, depending on the layer, so only the mean of many is a prediction. A state's shares are as the DFT code divides it among the atoms, and another division would give other shares.", "zero_of_the_shifts": "The blank only adds HfO₂ to HfO₂, which should shift nothing, yet its vacuum step lies 0.26 ± 0.05 V from that of the stack with no layer, for an unknown cause. So the zero of these shifts is unsure by about that much, and those from the blank were mostly more negative than the measured ones. This layer's mean shift is negative from the blank and positive from the stack with no layer, so the calculation doesn't show which way it moves a threshold.", "threshold_shift_of_all_cells_V": {"mean": -0.093, "standard_error": 0.061, "cells": 127, "mean_from_the_stack_with_no_layer": 0.165}, "r2SCAN": {"vacuum_step_hafnia_less_silica_eV": -1.002, "slab_gap_eV": 4.139, "highest_filled_state_shares": {"O": 0.94, "Si": 0.0, "Hf": 0.03, "Zr": 0.01, "Lu": 0.01}, "lowest_empty_state_shares": {"O": 0.39, "Si": 0.0, "Hf": 0.6, "Zr": 0.01, "Lu": 0.0}, "threshold_shift_V": -0.387, "largest_force_left_eV_per_angstrom": 0.055, "dopants": {"Lu": {"effective_coordination_number": 5.92, "oxygen_bond_angstrom": 2.244, "share_of_its_oxygens_on_Si": 0.46, "share_of_its_oxygens_on_Hf": 0.62}, "Zr": {"effective_coordination_number": 5.26, "oxygen_bond_angstrom": 2.073, "share_of_its_oxygens_on_Si": 0.3, "share_of_its_oxygens_on_Hf": 0.56}}, "Si_O_Si_bridges": 43, "oxygens_on_one_Si": 10, "O_O_bonds": 0}, "structure_from_the_learned_potentials": {"cell_angstrom": [10.5, 10.5, 29.0], "elements": "O O O Si O O Si Si O O O O O O Si O O Si Si O O O Si O O Si Si Si Si O O O Si Si O O O O O O O O O Si O Si O O O O O O Si Si Si O Si O Si O Si O O Si O Si Si O O O O O O O Hf O O O Hf O O O Hf O O O O Hf Hf Hf O Hf Hf Hf O Hf Hf O Hf O Hf Hf O O O Hf Hf O O O O O Hf O O O Hf O O O Hf Hf O Hf O Hf Hf O O O O O O O O O Hf O O O O O O O Zr O Zr Lu Zr O O O O O O Lu O Zr O Zr O O Zr O O O O", "tags": "00101011101100111000011000001111010101111000110011001100011111110000110021212221121112122211212111211121221221111212221222212111111222112222121211111111111111111111111", "positions_angstrom": [[1.993, 1.491, 8.744], [4.124, 2.274, 7.347], [1.294, 8.76, 12.476], [9.264, 4.665, 5.822], [8.83, 9.784, 10.521], [5.684, 2.677, 5.315], [5.296, 9.916, 9.263], [3.362, 1.269, 10.65], [7.554, 1.251, 9.588], [8.797, 4.752, 7.377], [4.593, 6.522, 13.274], [0.986, 5.729, 9.48], [2.145, 7.383, 7.807], [10.11, 0.345, 8.499], [6.383, 4.628, 10.596], [7.818, 2.572, 14.792], [3.415, 2.822, 9.895], [0.971, 0.713, 7.736], [4.201, 2.12, 5.741], [4.209, 0.537, 5.379], [8.827, 8.846, 5.832], [3.258, 1.563, 12.226], [8.605, 0.078, 9.117], [0.707, 1.694, 6.454], [6.186, 9.282, 5.812], [2.077, 8.446, 6.574], [9.853, 7.606, 6.142], [4.667, 9.713, 6.2], [2.304, 1.512, 13.56], [3.369, 7.765, 11.175], [7.881, 5.088, 11.261], [6.587, 4.613, 8.985], [0.854, 7.152, 8.772], [9.195, 3.808, 11.253], [7.365, 2.613, 7.446], [6.211, 3.058, 11.108], [4.688, 10.034, 7.788], [2.515, 10.308, 10.61], [9.396, 4.153, 12.95], [1.01, 8.285, 9.932], [0.72, 1.398, 13.178], [10.065, 7.369, 7.768], [2.804, 2.816, 5.168], [7.881, 3.848, 8.364], [4.8, 0.703, 10.089], [7.156, 1.733, 11.081], [1.689, 9.894, 7.179], [1.978, 3.761, 7.445], [0.355, 3.869, 11.033], [5.186, 5.617, 10.957], [3.549, 8.567, 5.899], [7.71, 10.076, 7.835], [2.108, 8.805, 11.023], [1.168, 5.251, 11.022], [2.926, 2.761, 8.314], [8.186, 3.61, 5.149], [1.425, 3.113, 6.06], [6.081, 8.756, 9.835], [8.087, 9.785, 12.02], [7.761, 8.237, 12.347], [3.971, 6.341, 11.815], [8.604, 2.277, 11.721], [6.843, 0.398, 11.937], [0.821, 7.311, 13.16], [9.304, 6.249, 5.406], [7.235, 2.443, 5.824], [7.643, 9.903, 6.225], [7.726, 0.898, 5.533], [8.854, 3.526, 9.614], [6.518, 6.943, 18.724], [0.268, 4.088, 5.489], [0.856, 7.983, 5.591], [8.281, 4.873, 23.798], [9.142, 8.396, 20.114], [1.737, 3.12, 23.422], [5.72, 1.529, 16.646], [8.279, 1.373, 23.794], [0.265, 10.121, 22.037], [9.652, 8.37, 22.323], [3.821, 1.391, 20.035], [9.926, 7.687, 13.901], [0.263, 3.122, 22.035], [5.224, 8.267, 17.746], [2.379, 0.129, 14.503], [6.296, 4.714, 16.605], [2.988, 10.128, 21.839], [4.074, 8.38, 20.152], [1.738, 10.121, 23.424], [1.738, 6.619, 23.418], [6.988, 6.62, 23.426], [3.771, 3.729, 18.059], [0.213, 4.85, 18.338], [4.404, 8.373, 22.32], [2.805, 9.971, 19.782], [3.032, 8.373, 23.79], [8.163, 10.304, 19.656], [8.19, 6.486, 19.73], [1.215, 4.614, 16.555], [6.984, 3.12, 23.423], [0.893, 8.868, 16.314], [2.741, 3.267, 19.678], [7.994, 3.007, 19.722], [0.589, 1.372, 23.85], [7.328, 5.768, 14.134], [3.032, 4.87, 23.789], [9.651, 1.371, 22.323], [10.154, 1.418, 17.782], [5.84, 8.374, 23.851], [5.514, 3.12, 22.032], [3.615, 8.457, 16.342], [9.489, 1.401, 20.133], [8.042, 1.436, 18.042], [2.573, 10.179, 16.538], [2.99, 6.622, 21.834], [6.986, 4.846, 19.99], [5.516, 6.622, 22.036], [4.399, 1.37, 22.323], [0.591, 4.874, 23.848], [6.487, 9.704, 18.646], [8.239, 10.121, 21.839], [6.987, 10.121, 23.423], [9.65, 4.871, 22.323], [8.282, 8.371, 23.796], [2.812, 3.497, 16.19], [0.591, 8.368, 23.849], [2.762, 6.665, 19.716], [0.158, 8.386, 18.339], [1.395, 10.423, 18.354], [3.837, 5.205, 15.673], [1.612, 4.963, 19.866], [4.135, 4.931, 20.237], [8.238, 6.621, 21.84], [0.266, 6.62, 22.029], [5.84, 4.871, 23.847], [6.052, 7.651, 16.077], [9.458, 4.808, 20.154], [4.403, 4.871, 22.318], [5.838, 1.37, 23.849], [2.985, 3.116, 21.836], [3.03, 1.372, 23.798], [9.126, 3.521, 17.838], [8.236, 3.124, 21.839], [9.434, 9.96, 18.065], [5.518, 10.122, 22.03], [5.489, 5.027, 18.57], [2.628, 2.869, 14.323], [9.385, 2.224, 13.747], [0.205, 9.932, 14.418], [8.51, 6.468, 12.888], [6.812, 1.291, 20.24], [4.027, 10.076, 18.14], [1.039, 2.785, 18.671], [6.224, 3.077, 18.626], [9.476, 6.614, 18.173], [1.44, 6.722, 18.072], [2.37, 6.729, 16.125], [0.267, 6.329, 11.941], [7.175, 2.855, 16.617], [4.052, 6.582, 18.142], [5.524, 1.077, 18.571], [8.991, 10.489, 13.215], [1.49, 8.373, 19.928], [5.575, 6.09, 15.039], [2.672, 5.326, 11.582], [2.766, 1.612, 16.769], [1.89, 6.712, 14.107], [10.194, 1.221, 15.758]]}, "structure_after_r2SCAN": {"cell_angstrom": [10.5, 10.5, 29.0], "elements": "O O O Si O O Si Si O O O O O O Si O O Si Si O O O Si O O Si Si Si Si O O O Si Si O O O O O O O O O Si O Si O O O O O O Si Si Si O Si O Si O Si O O Si O Si Si O O O O O O O Hf O O O Hf O O O Hf O O O O Hf Hf Hf O Hf Hf Hf O Hf Hf O Hf O Hf Hf O O O Hf Hf O O O O O Hf O O O Hf O O O Hf Hf O Hf O Hf Hf O O O O O O O O O Hf O O O O O O O Zr O Zr Lu Zr O O O O O O Lu O Zr O Zr O O Zr O O O O", "tags": "00101011101100111000011000001111010101111000110011001100011111110000110021212221121112122211212111211121221221111212221222212111111222112222121211111111111111111111111", "positions_angstrom": [[1.993, 1.491, 8.744], [4.124, 2.274, 7.347], [1.216, 8.828, 12.412], [9.264, 4.665, 5.822], [8.779, 9.815, 10.538], [5.684, 2.677, 5.315], [5.239, 9.941, 9.285], [3.289, 1.312, 10.604], [7.557, 1.286, 9.571], [8.797, 4.752, 7.377], [4.556, 6.583, 13.143], [0.968, 5.728, 9.474], [2.145, 7.383, 7.807], [10.11, 0.345, 8.499], [6.318, 4.654, 10.531], [7.552, 2.706, 14.672], [3.385, 2.877, 9.876], [0.971, 0.713, 7.736], [4.201, 2.12, 5.741], [4.209, 0.537, 5.379], [8.827, 8.846, 5.832], [3.097, 1.654, 12.161], [8.593, 0.095, 9.118], [0.707, 1.694, 6.454], [6.186, 9.282, 5.812], [2.077, 8.446, 6.574], [9.853, 7.606, 6.142], [4.667, 9.713, 6.2], [2.07, 1.676, 13.434], [3.269, 7.761, 11.09], [7.787, 5.116, 11.247], [6.576, 4.638, 8.929], [0.854, 7.152, 8.772], [9.116, 3.855, 11.276], [7.365, 2.613, 7.446], [6.13, 3.086, 11.027], [4.688, 10.034, 7.788], [2.496, 10.32, 10.564], [9.296, 4.245, 12.968], [0.944, 8.32, 9.892], [0.509, 1.462, 13.018], [10.065, 7.369, 7.768], [2.804, 2.816, 5.168], [7.881, 3.848, 8.364], [4.74, 0.757, 10.061], [7.094, 1.776, 11.043], [1.689, 9.894, 7.179], [1.978, 3.761, 7.445], [0.281, 3.894, 11.069], [5.098, 5.635, 10.832], [3.549, 8.567, 5.899], [7.71, 10.076, 7.835], [2.047, 8.84, 10.971], [1.113, 5.255, 11.021], [2.926, 2.761, 8.314], [8.186, 3.61, 5.149], [1.425, 3.113, 6.06], [6.031, 8.798, 9.882], [7.958, 9.825, 12.0], [7.638, 8.276, 12.328], [3.902, 6.354, 11.713], [8.49, 2.349, 11.742], [6.73, 0.439, 11.869], [0.751, 7.376, 13.092], [9.304, 6.249, 5.406], [7.235, 2.443, 5.824], [7.643, 9.903, 6.225], [7.726, 0.898, 5.533], [8.827, 3.559, 9.63], [6.2, 7.238, 18.608], [0.268, 4.088, 5.489], [0.856, 7.983, 5.591], [7.943, 5.182, 23.658], [8.823, 8.687, 19.974], [1.399, 3.429, 23.282], [5.412, 1.826, 16.506], [7.941, 1.683, 23.654], [-0.072, 10.43, 21.897], [9.314, 8.68, 22.183], [3.505, 1.696, 19.909], [9.857, 7.764, 13.824], [-0.074, 3.432, 21.895], [4.963, 8.571, 17.599], [2.187, 0.333, 14.409], [6.113, 4.998, 16.522], [2.65, 10.437, 21.699], [3.759, 8.677, 20.027], [1.4, 10.43, 23.284], [1.4, 6.929, 23.278], [6.65, 6.93, 23.286], [3.487, 4.006, 17.932], [-0.077, 5.136, 18.204], [4.066, 8.682, 22.18], [2.498, 10.27, 19.656], [2.694, 8.682, 23.65], [7.844, 10.596, 19.511], [7.874, 6.781, 19.59], [0.992, 4.866, 16.451], [6.646, 3.429, 23.283], [0.652, 9.115, 16.221], [2.442, 3.564, 19.542], [7.691, 3.312, 19.584], [0.251, 1.681, 23.71], [7.26, 5.909, 14.164], [2.694, 5.179, 23.648], [9.314, 1.68, 22.183], [9.886, 1.692, 17.692], [5.503, 8.684, 23.711], [5.176, 3.429, 21.892], [3.382, 8.78, 16.194], [9.174, 1.701, 19.989], [7.751, 1.709, 17.895], [2.309, 10.484, 16.443], [2.652, 6.932, 21.694], [6.67, 5.143, 19.851], [5.178, 6.932, 21.896], [4.061, 1.679, 22.183], [0.253, 5.183, 23.708], [6.191, 10.015, 18.483], [7.902, 10.43, 21.699], [6.649, 10.43, 23.282], [9.312, 5.181, 22.183], [7.944, 8.68, 23.656], [2.579, 3.77, 16.012], [0.253, 8.678, 23.709], [2.46, 6.957, 19.582], [-0.151, 8.659, 18.204], [1.096, 10.757, 18.231], [3.686, 5.447, 15.593], [1.305, 5.257, 19.735], [3.825, 5.245, 20.093], [7.9, 6.93, 21.7], [-0.072, 6.93, 21.889], [5.502, 5.18, 23.707], [5.827, 7.919, 15.962], [9.142, 5.103, 20.009], [4.065, 5.18, 22.178], [5.5, 1.68, 23.709], [2.647, 3.426, 21.695], [2.692, 1.682, 23.658], [8.851, 3.786, 17.703], [7.898, 3.434, 21.698], [9.15, 10.25, 17.947], [5.18, 10.431, 21.89], [5.188, 5.309, 18.423], [2.307, 3.075, 14.168], [9.219, 2.321, 13.798], [0.075, 10.0, 14.255], [8.418, 6.517, 12.861], [6.5, 1.589, 20.084], [3.728, 10.362, 18.033], [0.74, 3.067, 18.574], [5.939, 3.366, 18.478], [9.171, 6.895, 18.036], [1.131, 6.991, 17.952], [2.211, 6.992, 16.09], [0.221, 6.371, 11.896], [6.914, 3.103, 16.482], [3.742, 6.889, 17.985], [5.205, 1.394, 18.43], [8.803, 10.542, 13.225], [1.185, 8.673, 19.772], [5.451, 6.309, 14.958], [2.621, 5.314, 11.566], [2.531, 1.909, 16.652], [1.841, 6.826, 14.04], [10.007, 1.469, 15.65]]}, "run_times": ["melt and quench of 2 cells with the learned potential PET-MAD, 64 runs (167 atoms): 2,313 to 8,141 s each on 4 vCPUs (AMD EPYC, Intel Xeon).", "r²SCAN relaxation, 128 runs (167 atoms): 123 to 738 s each on 16 vCPUs (AMD EPYC, Intel Xeon).", "HSE06 single point, 4 runs (167 atoms): 659 to 696 s each on 16 vCPUs (AMD EPYC)."]}